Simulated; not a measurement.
{"formula": "Zr10Ir3Pt3", "space_group": "P-62m", "property": "orbital make-up of the electronic states", "method": {"name": "r²SCAN, with Löwdin's projections of the states", "program": "our DFT code", "known_error": "In our tests on 61 crystals, our DFT code and VASP agreed within 0.05 eV on a centre and 1 point on a share nine times in ten, but another choice of orbitals often changes a share by 10 to 60% of itself, and typically moves a centre by 0.1 eV, or by 0.3 for an early metal's d and 0.7 for a metal's p."}, "notes": ["Our DFT code projects the states on free atoms' orbitals, made orthogonal by Löwdin's method, and our own script averages over energy, so counts and shares are approximate.", "A shell's centre is the mean energy of the middle 80% of its filled states, over all its element's atoms, and its marks are the means around their 10% and 90% points. Its count includes its share of the bonds, so a formally empty shell has one too.", "Energies are from the Fermi level, and states are counted down to −12 eV, or −17 for Zr 4d. A shell may have gaps between its marks, so its centre is a mean and needn't be a level. Weight in a distant band can pull a mark far out, and the centre too.", "Densities of states are of both spins, and are converged to about 5%, except beside narrow peaks and in dips. Those at the Fermi level are averaged over about 0.1 eV, so beside a steep edge they take in its tail.", "The rest of the states lies in shells that aren't named, such as most elements' outer s, or in no orbital, as between the atoms. Most metals' empty p shells aren't projected on, so their neighbours' counts and shares take in part of that weight.", "These states are calculated without spin–orbit coupling, which would split Ir 5d and Pt 5d."], "values": {"filled_shells": {"Zr 4d": {"electrons_per_atom": 3.0, "centre_eV": -2.25, "lower_mark_eV": -4.9, "upper_mark_eV": -0.3}, "Ir 5d": {"electrons_per_atom": 7.9, "centre_eV": -3.17, "lower_mark_eV": -4.5, "upper_mark_eV": -1.9}, "Pt 5d": {"electrons_per_atom": 8.8, "centre_eV": -4.21, "lower_mark_eV": -5.0, "upper_mark_eV": -2.7}}, "states_at_the_fermi_level_per_eV_per_atom": 0.94, "mean_states_per_eV_per_atom_in_ranges_from_the_fermi_level": {"−1.5 to 0 eV": 0.81, "−0.3 to 0 eV": 0.87, "0 to 0.3 eV": 0.88, "0 to 1.5 eV": 1.03}, "shares_at_the_fermi_level_percent": {"Zr 4d": 68, "Ir 5d": 6, "Pt 5d": 4, "the rest": 23}, "states_at_the_fermi_level_per_eV_per_atom_of_its_element": {"Zr 4d": 1.02, "Ir 5d": 0.29, "Pt 5d": 0.2}}, "structure": {"cell": {"a": 8.156, "c": 5.441}, "sites": [["Zr", "3f", 0.2431, 0, 0], ["Zr", "3g", 0.7549, 0, 0.5], ["Zr", "4h", "1/3", "2/3", 0.2466], ["Ir", "3f", 0.6049, 0, 0], ["Pt", "3g", 0.3979, 0, 0.5]], "relaxed_in": "r²SCAN", "starting_structure": "a calculated one from the Materials Project"}, "ground_state": {"method": "r²SCAN", "program": "our DFT code", "energy_above_hull_meV_per_atom": 29, "magnetic_order": "none"}, "notes_on_the_results": {"notes": ["Within 1.5 eV of the Fermi level the density of states, per eV and atom and averaged over about 0.1 eV, is highest (1.26) at +0.85 eV. Within 1.5 eV of the Fermi level it is lowest (0.64) at −0.75 eV."]}, "run_times": {"this_property": ["Our DFT code, r²SCAN single point with density of states (16 atoms, 175 k-points, 1,200-point k-mesh for the density of states): 53 s on 16 vCPUs (AMD EPYC)."]}}